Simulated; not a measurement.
{"formula": "CuMnSe4", "space_group": "P2_1/c", "property": "magnetic ground state among collinear orders", "method": {"name": "r²SCAN", "program": "dft", "known_error": "On metals of V to Ni other than oxides and halides in our tests, it told rightly whether a magnet has a net moment or is an antiferromagnet in 82 of 96, made strong magnets' net moments 14% too large on average, and gave moments to 13 of 22 that have no magnetic order. Its competing phases and elements may have used any of our builds. Put on one zero, their energies agreed within 0.13 meV per atom in nine of ten, but about one magnetic run in fifty ended in another state."}, "notes": ["The moments are spins alone, and a site's is that within a sphere whose radius is about 0.4 of its atom's shortest bond.", "A label such as Se1 counts that element's sites, in the structure's order.", "The polarisation is averaged over about 0.1 eV.", "Moments that are too large can reverse the polarisation's sign, as they do in iron.", "In our tests r²SCAN made most magnetic metals' net moments too large, a few by over half. A weak moment can be several times too large, and even a large one may not be real.", "Without a U, r²SCAN can turn an insulating sulfide or selenide with moments into a metal, as r²SCAN did GaV₄S₈ in our tests, though most such metals had no gap in HSE06 either."], "caution": "Some of these results are doubtful; see the notes after them.", "structure": {"cell": {"a": 6.244, "b": 6.253, "c": 6.265, "beta": 90.35}, "sites": [["Cu", "2a", 0, 0, 0], ["Mn", "2d", 0.5, 0, 0.5], ["Se", "4e", 0.1034, 0.1119, 0.3891], ["Se", "4e", 0.3838, 0.606, 0.3943]], "relaxed_in": "r²SCAN", "starting_structure": "a calculated one from the Materials Project"}, "values": {"magnetic_order": "ferromagnetic", "kind_of_order_is_decided_in_this_method": true, "net_moment_μB_per_formula_unit": 4.16, "magnetisation_T": 0.4, "site_moments_μB": {"Cu": -0.14, "Mn": 4.2, "Se1": -0.04}, "spin_polarisation_at_fermi_level_percent": 73, "list_of_orders": [{"order": "parallel spins", "energy_meV_per_magnetic_atom": 0}, {"order": "spins opposed in all of the Mn–Mn pairs at 4.43 Å and none at 6.25 Å", "energy_meV_per_magnetic_atom": 20}, {"order": "spins opposed in all of the Mn–Mn pairs at 4.43 Å and 1/3 at 6.25 Å", "energy_meV_per_magnetic_atom": 31}, {"order": "spins opposed in half of the Mn–Mn pairs at 4.43 Å and 1/3 at 6.25 Å", "energy_meV_per_magnetic_atom": 36}]}, "ground_state": {"method": "r²SCAN", "program": "dft", "energy_above_hull_meV_per_atom": 38}, "notes_on_the_results": {"notes": ["By their coarse meshes of k-points, the list's energies can be several meV off.", "This is the lowest state found from ten collinear starts. The list's distances and energies, per Mn, are from rougher runs with fewer k-points, on the structure relaxed from parallel spins. With the two compared states relaxed and with the full k-points, the best other state lies 22 meV per Mn higher. The list leaves out further states, from +59 up."]}}